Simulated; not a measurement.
{"series": "Knocking O, kicked with any ligands of its own, off α-quartz SiO₂(0001) with 9.7 geminal silanols per nm², along the normal, after a modification (OH replaced by Cl)", "what_changes": "the coverage, and with it the site", "about": "These values are gathered from the members' own records, and the series may have further members that aren't given here. A pair of members is compared in the methods that have both. The methods disagree on it if two put it in opposite orders, each by more than any stated margin, and it's otherwise too close to tell if one is within that margin. Signs are counted likewise. A percentage is null where the mean size is within the margin. Agreement between methods doesn't show that they're right.", "quantities": [{"quantity": "the least kick that takes it off, in eV", "methods_and_checks": ["Molecular dynamics in r²SCAN in VASP, on few k-points, with each threshold found to within 3%. Where surfaces are compared, each has one site, chosen for its few bonds to the host, and beside a foreign atom if any is. It needn't be the easiest site. A group's atoms all get the same velocity, and the threshold for a recoil of just one of them could be quite different. A sample was searched again in other functionals. Three thresholds in r²SCAN were checked against electron-beam damage. A threshold's largest part is the energy to free an atom, which was checked by 24 elements' cohesive energies, without zero-point or spin–orbit terms. In r²SCAN those are a mean of 0.36 eV (6%) off, and the differences between elements 0.51 eV (25%), of which 94% have the right sign. The three thresholds meet the marks that were set beforehand, and those differences miss theirs, of 20%. Neither check has a surface of this sort, so it's unchecked."], "members": [{"member": "none: OH from atom 119, with 1 bond to Si", "r²SCAN": 7.83}, {"member": "14 in the cell, or 9.7 per nm²: OSiCl₃ from atom 106, with 1 bond to Si", "note": "A weaker kick tears the group apart, so this doesn't show how strongly its leading atom is held. It probably has to squeeze past another atom. Its own record lists doubts.", "r²SCAN": 20.5}]}, {"quantity": "the frozen removal energy, in eV", "methods_and_checks": ["In VASP, on few k-points. The energy to take the kicked atoms far away with every atom frozen, theirs and the slab's, as single points on the r²SCAN structure. The slab and the free atoms are each neutral, and each the lowest that a few starting spins led to. The other methods start from r²SCAN's electronic states, and only rVV10 has long-range dispersion. Nothing relaxes, so it's more than a desorption energy. It can't be measured."], "members": [{"member": "none: OH from atom 119, with 1 bond to Si", "r²SCAN": 6.36, "r²SCAN+rVV10": 6.45, "PBEsol": 6.7, "RPBE": 5.85, "HSE06": 6.3}, {"member": "14 in the cell, or 9.7 per nm²: OSiCl₃ from atom 106, with 1 bond to Si", "note": "Its own record lists doubts.", "r²SCAN": 5.68, "r²SCAN+rVV10": 6.3, "PBEsol": 5.64, "RPBE": 4.1, "HSE06": 5.29}], "agreement": {"margin": 0.1, "all methods": {"on_each_member's_sign": {"agree": 2, "disagree": 0}, "on_each_pair's_order": {"agree": 1, "disagree": 0}}, "r²SCAN+rVV10 against r²SCAN": {"on_each_member's_sign": {"agree": 2, "disagree": 0}, "on_each_pair's_order": {"agree": 1, "disagree": 0}, "mean_difference": 0.355, "mean_absolute_difference_as_percent_of_the_mean_size": 5.9, "mean_absolute_difference_in_changes_between_members_as_percent_of_their_mean_size": 77.9}, "PBEsol against r²SCAN": {"on_each_member's_sign": {"agree": 2, "disagree": 0}, "on_each_pair's_order": {"agree": 1, "disagree": 0}, "mean_difference": 0.15, "mean_absolute_difference_as_percent_of_the_mean_size": 3.2, "mean_absolute_difference_in_changes_between_members_as_percent_of_their_mean_size": 55.9}, "RPBE against r²SCAN": {"on_each_member's_sign": {"agree": 2, "disagree": 0}, "on_each_pair's_order": {"agree": 1, "disagree": 0}, "mean_difference": -1.05, "mean_absolute_difference_as_percent_of_the_mean_size": 17.4, "mean_absolute_difference_in_changes_between_members_as_percent_of_their_mean_size": 157.4}, "HSE06 against r²SCAN": {"on_each_member's_sign": {"agree": 2, "disagree": 0}, "on_each_pair's_order": {"agree": 1, "disagree": 0}, "mean_difference": -0.225, "mean_absolute_difference_as_percent_of_the_mean_size": 3.7, "mean_absolute_difference_in_changes_between_members_as_percent_of_their_mean_size": 48.5}}}]}